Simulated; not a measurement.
{"formula": "Co3Al", "space_group": "Fm-3m", "property": "relaxed structure and formation energy", "method": {"name": "r²SCAN", "program": "dft", "known_error": "On magnetic metals in our tests, it missed measured formation enthalpies by 0.08 eV per atom and volumes by 2% on average. Its competing phases and elements may have used any of our builds. Put on one zero, their energies agreed within 0.13 meV per atom in nine of ten, but about one magnetic run in fifty ended in another state."}, "notes": ["A learned potential took the relaxation's first steps, and DFT finished it. No distortion of lower symmetry was looked for, except any that an order of spins or orbitals brings, so the crystal may be unstable against one.", "The hull is built from a list of measured and predicted phases of these elements, in the same method. Most of those were relaxed by a learned potential and then loosely by DFT, which in a few left the potential's cell as it was.", "In our tests the cohesive energies of 22 transition metals missed by 0.4 eV per atom on average, and a compound carries its elements' errors in proportion.", "The states at the Fermi level are averaged over about 0.1 eV.", "A label such as Co1 counts that element's sites, in the structure's order.", "The formation energy is relative to ferromagnetic fcc Co (lower in r²SCAN than its usual form) and fcc Al.", "r²SCAN puts the magnetic metals Cr, Fe and Co too low in energy beside many of their compounds, so one that has been made can seem unstable, most of all where that element is among its competing phases. In our tests, the formation energies of CoSb, Co₂P, Zr₂Co, HfCo₂, FeGe, FeSi and Cr₃Si lay about 0.1 to 0.2 eV per atom above measured ones, but those of Pt's alloys with Cr or Fe (CrPt₃, FePt, FePt₃ and Fe₃Pt) lay about as far below.", "r²SCAN can give a metal moments that are too large, or that the real one lacks, and can choose the wrong order."], "caution": "Some of these results are doubtful; see the notes after them.", "structure": {"cell": {"a": 5.656}, "sites": [["Co", "4a", 0, 0, 0], ["Co", "8c", 0.25, 0.25, 0.25], ["Al", "4b", 0.5, 0.5, 0.5]], "relaxed_in": "r²SCAN", "before_relaxation": {"source": "a calculated one from the Open Quantum Materials Database", "space_group": "I4/mmm", "cell": {"a": 3.939, "c": 5.811}, "sites": [["Co", "2a", 0, 0, 0], ["Co", "4d", 0, 0.5, 0.25], ["Al", "2b", 0, 0, 0.5]]}}, "values": {"formation_energy_eV_per_atom": -0.225, "energy_above_hull_meV_per_atom": 43, "cohesive_energy_eV_per_atom": 4.67, "band_gap_eV": 0.0, "states_at_fermi_level_per_eV_per_atom": 0.68, "unenhanced_sommerfeld_coefficient_mJ_per_K2_per_mol_of_atoms": 1.61, "density_g_per_cm3": 7.48, "volume_Å3_per_atom": 11.31, "magnetic_order": "ferromagnetic", "kind_of_order_is_decided_in_this_method": true, "net_moment_μB_per_formula_unit": 4.87, "dimensions_of_bonding": 3, "is_polar": false, "nearest_neighbours_Å": {"Co–Al": 2.45, "Co–Co": 2.45}, "neighbours": {"Co1": "8 Co at 2.45 Å and 6 Al at 2.83 Å", "Co2": "10 Co (4 at 2.45 and 6 at 2.83 Å) and 4 Al at 2.45 Å", "Al": "14 Co (8 at 2.45 and 6 at 2.83 Å)"}, "shortest_distances_of_other_pairs_Å": {"Al–Al": 4.0}, "lowest_mixture_of_other_formulas": [{"formula": "CoAl", "space_group": "Pm-3m", "share_of_atoms": 0.5, "formation_energy_eV_per_atom": -0.537, "structure_is_from": "the Materials Project"}, {"formula": "Co", "share_of_atoms": 0.5}], "energy_above_that_mixture_meV_per_atom": 43}, "notes_on_the_results": {"notes": ["The crystal's relaxation began in space group I4/mmm with 4 atoms in the primitive cell, and ended within 0.03 Å of the higher symmetry of space group Fm-3m.", "Learned potentials relaxed some other structures of this formula and put them higher, and DFT didn't calculate them, so one may still be lower. The nearest are in space groups Pm-3m and P6_3/mmc, and are estimated to lie about 55 and 105 meV per atom higher.", "The relaxed crystal is itself among the listed phases, one built by analogy with a form of Fe₃Al."]}, "run_times": {"relaxation_and_ground_state": ["The learned potential PET-OMat, first guess at the structure, which DFT may not use (4 atoms): 9 s on 4 vCPUs (AMD EPYC).", "r²SCAN single point, 7 runs: from 4 s (4 atoms, 10×10×10 k-mesh, light settings) to 20 s (4 atoms, 10×10×10 k-mesh, spin-polarised, light settings) on 4 vCPUs (AMD EPYC), summing to 81 s.", "r²SCAN single point, 6 runs (spin-polarised): from 8 s (8 atoms, 500 k-points, light settings) to 27 s (16 atoms, 490 k-points) on 16 vCPUs (AMD EPYC), summing to 72 s.", "r²SCAN relaxation (4 atoms, 800 k-points, spin-polarised, 7 steps): 19 s on 4 vCPUs (AMD EPYC).", "r²SCAN relaxation, 5 runs (spin-polarised): from 14 s (8 atoms, 420 k-points, 6 steps) to 31 s (16 atoms, 210 k-points, 6 steps) on 16 vCPUs (AMD EPYC), summing to 1.9 min.", "r²SCAN single point with band energies (4 atoms, 17×17×17 k-mesh, bands at 424 k-points, spin-polarised): 18 s on 16 vCPUs (AMD EPYC).", "Together these used 62 vCPU-minutes."]}}